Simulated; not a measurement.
{"formula": "Sr2PtHfO6", "space_group": "C2/m", "property": "Seebeck coefficient against doping and temperature", "of": {"carriers": "electrons"}, "method": {"name": "Boltzmann equation at a constant relaxation time, on HSE06's bands with spin–orbit coupling, as our own script fitted them to its levels and r²SCAN's", "program": "The DFT code and BoltzTraP2 26.3.1", "known_error": "In our only tests with gaps over 1 eV in r²SCAN, on three oxides and TiCoSb, whose gaps reach 2.2 eV, it fell short of all 14 measured coefficients, typically by a third."}, "notes": ["BoltzTraP2 interpolated the bands from 615 k-points that symmetry leaves distinct, and misses further points near the edges by about 1 meV.", "Each mass is that of one parabolic band with as many electrons and the same conductivity or Seebeck coefficient.", "The values without an axis are for grains of all orientations side by side. In so low a symmetry the axes are the conductivity's principal ones, which are found anew at each doping and temperature.", "While one sign of carrier conducts, the coefficient depends on how the relaxation time changes with energy, and not on its length. The second set of values has scattering in proportion to the density of states, which in doped crystals missed measurements by more, nearly always falling short, and sometimes had the wrong sign.", "The highest power factor is sought among the dopings of 10¹⁷ to 10²¹ per cm³ that give the coefficient the carriers' own sign, and leave the Fermi level within 0.5 eV of the gap.", "Doping only moves the Fermi level in the static crystal's bands, which is crude at 10²¹ per cm³. Phonon drag and polarons are left out, and whether the crystal can be so doped or so heated isn't calculated.", "The remaining notes are on the crystal's structure and ground state.", "In our tests on compounds of Rh, Ir, Pd, Pt or Au with oxygen or a halogen, the gap in r²SCAN was typically 30 to 50% narrower than HSE06's, which may itself be too wide."], "values": {"net_doping_per_cm3": [1e+18, 1e+19, 1e+20, 1e+21], "seebeck_coefficient_microvolt_per_K": {"300 K": [-581, -386, -205, -61], "600 K": [-678, -480, -285, -112], "900 K": [-729, -531, -334, -151]}, "seebeck_coefficient_with_scattering_by_density_of_states_microvolt_per_K": {"300 K": [-447, -258, -127, -28], "600 K": [-596, -399, -216, -67], "900 K": [-661, -463, -270, -99]}, "seebeck_coefficient_by_axis_microvolt_per_K": {"best conducting": {"300 K": [-566, -371, -194, -43], "600 K": [-658, -460, -265, -88], "900 K": [-705, -507, -310, -127]}, "second": {"300 K": [-602, -407, -221, -76], "600 K": [-700, -502, -306, -130], "900 K": [-750, -552, -355, -167]}, "third": {"300 K": [-601, -405, -220, -75], "600 K": [-699, -500, -305, -129], "900 K": [-750, -552, -354, -167]}}, "conductivity_over_relaxation_time_1e18_per_ohm_m_s": {"300 K": [0.051, 0.51, 5.0, 44], "600 K": [0.047, 0.47, 4.6, 41], "900 K": [0.043, 0.42, 4.2, 38]}, "conductivity_over_relaxation_time_by_axis_1e18_per_ohm_m_s": {"best conducting": {"300 K": [0.09, 0.89, 8.4, 61], "600 K": [0.072, 0.72, 7.0, 54], "900 K": [0.059, 0.59, 5.8, 47]}, "second": {"300 K": [0.032, 0.32, 3.3, 36], "600 K": [0.035, 0.35, 3.5, 36], "900 K": [0.035, 0.35, 3.5, 35]}, "third": {"300 K": [0.031, 0.31, 3.2, 35], "600 K": [0.033, 0.33, 3.4, 35], "900 K": [0.034, 0.34, 3.4, 33]}}, "fermi_level_above_the_conduction_band_bottom_eV": {"300 K": [-0.09, -0.03, 0.04, 0.18], "600 K": [-0.26, -0.14, -0.01, 0.17], "900 K": [-0.45, -0.27, -0.09, 0.14]}, "conductivity_mass_in_electron_masses": {"300 K": [0.55, 0.56, 0.56, 0.64], "600 K": [0.6, 0.6, 0.61, 0.68], "900 K": [0.66, 0.66, 0.67, 0.74]}, "seebeck_mass_in_electron_masses": {"300 K": [2.0, 2.0, 2.2, 2.1], "600 K": [2.1, 2.1, 2.1, 2.1], "900 K": [2.1, 2.1, 2.1, 2.0]}, "highest_power_factor_over_relaxation_time_1e10_W_per_m_K2_s": {"300 K": 24, "600 K": 55, "900 K": 87}, "doping_at_that_power_factor_per_cm3": {"300 K": 2e+20, "600 K": 5e+20, "900 K": 9e+20}, "seebeck_coefficient_at_that_power_factor_microvolt_per_K": {"300 K": -149, "600 K": -152, "900 K": -159}, "gap_of_these_bands_eV": 3.44}, "structure": {"cell": {"a": 9.821, "b": 5.658, "c": 5.724, "beta": 125.46}, "sites": [["Sr", "4i", 0.2515, 0, 0.7564], ["Pt", "2a", 0, 0, 0], ["Hf", "2d", 0, 0.5, 0.5], ["O", "4i", 0.247, 0, 0.3093], ["O", "8j", 0.0334, 0.247, 0.7862]], "relaxed_in": "r²SCAN", "starting_structure": "a calculated one, made by putting other elements into a structure from the Materials Project or the Crystallography Open Database and relaxing it with the learned potential PET-OMat"}, "ground_state": {"method": "r²SCAN", "program": "dft", "energy_above_hull_meV_per_atom": 0, "magnetic_order": "none"}, "notes_on_the_results": {"notes": ["The bands are r²SCAN's, corrected by a fit to HSE06's own levels at 51 k-points. Near the edges the fit misses a point that is left out of it by about 1 meV, on average.", "The bands have a gap of 3.44 eV, against a gap of 2.11 eV in r²SCAN with spin–orbit coupling.", "Within 0.3 eV of their bottom, the conduction bands have minima at Γ (one valley) and at Γ (one valley, 0.17 eV higher)."]}, "run_times": {"this_property": ["r²SCAN+SOC single point with band energies, 9 runs (10 atoms, 4×4×4 k-mesh): from 6 s (bands at 7 k-points) to 23 s (bands at 130 k-points) on 16 vCPUs, summing to 2.5 min.", "Gaussian-process model of a hybrid's correction to the bands, 3 runs: 2 to 3 s each on 4 vCPUs (AMD EPYC), summing to 7 s.", "HSE06+SOC single point with band energies, 2 runs (10 atoms, 3×3×3 k-mesh, light settings): 23 s (bands at 18 k-points) and 42 s (bands at 23 k-points) on 16 vCPUs.", "BoltzTraP2, band interpolation and Boltzmann transport (10 atoms, 5 bands, 615 irreducible k-points): 7 s on 4 vCPUs (AMD EPYC).", "BoltzTraP2, band interpolation and search for valleys (10 atoms, 5 bands, 615 irreducible k-points): 6 s on 4 vCPUs (AMD EPYC).", "Together these used 59 vCPU-minutes."]}}